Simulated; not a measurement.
{"formula": "Ti4Co2Ga5", "space_group": "P2/m", "property": "relaxed structure and formation energy", "method": {"name": "r²SCAN", "program": "dft", "known_error": "On magnetic metals in our tests, it missed measured formation enthalpies by 0.08 eV per atom and volumes by 2% on average. Its competing phases and elements may have used any of our builds. Put on one zero, their energies agreed within 0.13 meV per atom in nine of ten, but about one magnetic run in fifty ended in another state."}, "notes": ["A learned potential took the relaxation's first steps, and DFT finished it. No distortion of lower symmetry was looked for, except any that an order of spins or orbitals brings, so the crystal may be unstable against one.", "The hull is built from a list of measured and predicted phases of these elements, in the same method. Most of those were relaxed by a learned potential and then loosely by DFT, which in a few left the potential's cell as it was.", "In our tests the cohesive energies of 22 transition metals missed by 0.4 eV per atom on average, and a compound carries its elements' errors in proportion.", "The states at the Fermi level are averaged over about 0.1 eV.", "A label such as Ti1 counts that element's sites, in the structure's order.", "The formation energy is relative to ω-Ti (lower in r²SCAN than its usual form), ferromagnetic fcc Co (lower in r²SCAN than its usual form) and α-Ga.", "Our list of phases has no other structure of this formula, so none was compared.", "r²SCAN puts the magnetic metals Cr, Fe and Co too low in energy beside many of their compounds, so one that has been made can seem unstable, most of all where that element is among its competing phases. In our tests, the formation energies of CoSb, Co₂P, Zr₂Co, HfCo₂, FeGe, FeSi and Cr₃Si lay about 0.1 to 0.2 eV per atom above measured ones, but those of Pt's alloys with Cr or Fe (CrPt₃, FePt, FePt₃ and Fe₃Pt) lay about as far below.", "r²SCAN can give a metal moments that are too large, or that the real one lacks, and can choose the wrong order."], "structure": {"cell": {"a": 6.665, "b": 2.948, "c": 8.34, "beta": 94.5}, "sites": [["Ti", "2m", 0.2758, 0, 0.5597], ["Ti", "2m", 0.3219, 0, 0.1372], ["Co", "2n", 0.4246, 0.5, 0.3597], ["Ga", "1b", 0, 0.5, 0], ["Ga", "2n", 0.046, 0.5, 0.3217], ["Ga", "2n", 0.3309, 0.5, 0.8515]], "relaxed_in": "r²SCAN", "before_relaxation": {"source": "a calculated one from the Open Quantum Materials Database", "space_group": "P2/m", "cell": {"a": 6.775, "b": 2.965, "c": 8.296, "beta": 94.04}, "sites": [["Ti", "2m", 0.2819, 0, 0.5666], ["Ti", "2m", 0.3105, 0, 0.1449], ["Co", "2n", 0.419, 0.5, 0.3617], ["Ga", "1b", 0, 0.5, 0], ["Ga", "2n", 0.0414, 0.5, 0.3294], ["Ga", "2n", 0.3444, 0.5, 0.86]]}}, "values": {"formation_energy_eV_per_atom": -0.449, "energy_above_hull_meV_per_atom": 63, "cohesive_energy_eV_per_atom": 4.3, "band_gap_eV": 0.0, "states_at_fermi_level_per_eV_per_atom": 0.37, "unenhanced_sommerfeld_coefficient_mJ_per_K2_per_mol_of_atoms": 0.87, "density_g_per_cm3": 6.69, "volume_Å3_per_atom": 14.85, "magnetic_order": "antiferromagnetic", "kind_of_order_is_decided_in_this_method": true, "net_moment_μB_per_formula_unit": 0.0, "dimensions_of_bonding": 3, "is_polar": false, "nearest_neighbours_Å": {"Ti–Co": 2.43, "Co–Ga": 2.49, "Ga–Ga": 2.61}, "neighbours": {"Ti1": "4 Co (2 at 2.49 and 2 at 2.53 Å), 6 Ga (2 at 2.82 and 4 at 2.84 Å) and 2 Ti at 2.95 Å", "Ti2": "2 Co at 2.43 Å (75° apart), 8 Ga at 2.74 to 2.89 Å and 3 Ti (2 at 2.95 and 1 at 3.42 Å)", "Co": "6 Ti (2 at 2.43, 2 at 2.49 and 2 at 2.53 Å), 3 Co (1 at 2.47 and 2 at 2.95 Å) and 2 Ga at 2.49 and 2.52 Å", "Ga1": "6 Ga (2 at 2.61, 2 at 2.68 and 2 at 2.95 Å) and 4 Ti at 2.77 Å", "Ga2": "1 Co at 2.52 Å, 5 Ga at 2.68 to 3.08 Å and 6 Ti (2 at 2.82, 2 at 2.84 and 2 at 2.89 Å)", "Ga3": "1 Co at 2.49 Å, 4 Ga (1 at 2.61, 1 at 2.80 and 2 at 2.95 Å) and 6 Ti (2 at 2.74, 2 at 2.81 and 2 at 2.84 Å)"}, "lowest_mixture_of_other_formulas": [{"formula": "Ti2Ga3", "space_group": "P4/m", "share_of_atoms": 0.455, "formation_energy_eV_per_atom": -0.507, "structure_is_from": "the Materials Project"}, {"formula": "Co2TiGa", "space_group": "Fm-3m", "share_of_atoms": 0.364, "formation_energy_eV_per_atom": -0.509, "structure_is_from": "the Materials Project"}, {"formula": "TiGa", "space_group": "P4/mmm", "share_of_atoms": 0.182, "formation_energy_eV_per_atom": -0.527, "structure_is_from": "the Materials Project"}], "energy_above_that_mixture_meV_per_atom": 63}, "notes_on_the_results": {"notes": ["The relaxed crystal is itself among the listed phases, one from OQMD."]}, "run_times": {"relaxation_and_ground_state": ["The learned potential PET-OMat, first guess at the structure, which DFT may not use (11 atoms): 10 s on 4 vCPUs (AMD EPYC).", "r²SCAN single point, 15 runs: from 10 s (11 atoms, 192 k-points, light settings) to 99 s (22 atoms, 96 k-points, spin-polarised, light settings) on 4 vCPUs, summing to 10 min.", "r²SCAN single point, 2 runs (spin-polarised): 28 s (22 atoms, 270 k-points) and 35 s (11 atoms, 540 k-points) on 16 vCPUs (AMD EPYC).", "r²SCAN relaxation (11 atoms, 264 k-points, spin-polarised, 6 steps): 78 s on 4 vCPUs (Intel Xeon Platinum 8488C).", "r²SCAN relaxation (22 atoms, 270 k-points, spin-polarised, 5 steps): 50 s on 16 vCPUs (AMD EPYC).", "r²SCAN single point, 8 runs (22 atoms, spin-polarised, light settings): from 80 s (108 k-points) to 6.4 min (120 k-points) on 4 vCPUs, summing to 22 min.", "r²SCAN single point with band energies (22 atoms, 270 k-points, bands at 212 k-points, spin-polarised): 5 s on one H100 GPU.", "Together these used 2.7 vCPU-hours and 5 s of an H100."]}}